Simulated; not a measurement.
{"formula": "RbTl(BF4)2", "space_group": "R-3m", "property": "spin–orbit splittings at the band edges", "method": {"name": "r²SCAN with spin–orbit coupling", "program": "dft", "known_error": "In our tests on 11 semiconductors with no atom heavier than tellurium, r²SCAN's split-off energies were typically 5% under the measured ones (in Carrier and Wei, arXiv:cond-mat/0403409), while its gaps are usually too narrow, and its spin splittings have had only one test against measurement (Sakano et al., arXiv:1205.3005)."}, "notes": ["The bands, and so the gap, were made self-consistent with spin–orbit coupling, with no atom moved.", "The crystal has an inversion, which with time reversal keeps every level twofold, so no band's spins are split.", "Coordinates of k are in the reciprocal axes of the conventional cell.", "The remaining notes are on the crystal's structure and ground state.", "Without spin–orbit coupling, the gap in r²SCAN of a halide of Tl or Pb is typically about 10% too narrow.", "With spin–orbit coupling a gap in r²SCAN is usually too narrow, so it needn't be nearer the real one than the gap without."], "structure": {"cell": {"a": 5.317, "c": 22.977}, "sites": [["Rb", "3a", 0, 0, 0], ["Tl", "3b", 0, 0, 0.5], ["B", "6c", 0, 0, 0.2539], ["F", "6c", 0, 0, 0.315], ["F", "18h", 0.1435, 0.8565, 0.7665]], "relaxed_in": "r²SCAN", "starting_structure": "a calculated one, made by putting other elements into a structure from the Materials Project or the Crystallography Open Database and relaxing it with the learned potential PET-OMat"}, "values": {"r²SCAN_gap_without_the_coupling_eV": 6.35, "r²SCAN_gap_with_the_coupling_eV": 6.03, "valence_top_at": "near k = (0.33, 0.33, 0.5)", "conduction_bottom_at": "zone-boundary point k = (0, 0, 1.5)", "valence_spin_splitting_meV": 0, "valence_spin_splitting_coefficient_α_eV_Å": 0, "conduction_spin_splitting_meV": 0, "conduction_spin_splitting_coefficient_α_eV_Å": 0}, "ground_state": {"method": "r²SCAN", "program": "dft", "energy_above_hull_meV_per_atom": 11, "magnetic_order": "none"}, "notes_on_the_results": {"notes": ["Without the coupling, neither edge is a threefold level that lies clear of the other bands, so no split-off energy is given.", "The remaining notes are on the crystal's structure and ground state.", "The crystal's relaxation began in space group R-3 with 12 atoms in the primitive cell, and ended within 0.03 Å of the higher symmetry of space group R-3m."]}, "run_times": {"this_property": ["r²SCAN+SOC single point with band energies (12 atoms, 49 k-points, with a search for the band edges over many further k-points): 7 s on 16 vCPUs (Intel Xeon)."]}}